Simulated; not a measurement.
{"formula": "YScO3", "space_group": "Imma", "property": "infrared spectrum", "method": {"name": "r²SCAN, from the harmonic vibrations at Γ and the Born charges", "program": "dft", "known_error": "In our tests of r²SCAN on 200 measured infrared and Raman lines of 41 crystals, half of the frequencies were within 1.6% and nine in ten within 7%, soft ones worst, but no intensity was compared with a measurement."}, "notes": ["By symmetry, the optical modes are 3Ag + 2B1g + 3B2g + 4B3g, seen in Raman spectra alone; 5B1u + 4B2u + 4B3u, seen in infrared spectra alone; and 2Au, seen in neither.", "Only a few kinds of bond are examined in naming a mode's motion, so it may also stretch others.", "The lines are at their harmonic, transverse frequencies, and a negative one is imaginary. Stability away from Γ wasn't calculated. Intensities are areas, averaged over directions and for a mole of the formula as it's written. A relative one has the largest as 100, and is null where symmetry forbids the line. Brackets give the direction of the field that is absorbed. Only the main shares of the kinetic energy are given.", "The remaining notes are on the crystal's structure and ground state.", "The gap in r²SCAN is typically 20 to 30% too narrow, by our tests."], "caution": "Some of these results are doubtful; see the notes after them.", "structure": {"cell": {"a": 5.605, "b": 8.101, "c": 5.509}, "sites": [["Y", "4e", 0, 0.25, 0.4657], ["Sc", "4a", 0, 0, 0], ["O", "4e", 0, 0.25, 0.8648], ["O", "8g", 0.25, 0.0775, 0.25]], "relaxed_in": "r²SCAN", "starting_structure": "a calculated one from the Alexandria database"}, "values": {"infrared_active_lines": 13, "strongest_line_cm-1": null, "as_calculated_for_the_unstable_structure": {"strongest_line_cm-1": 365, "its_intensity_km_per_mol": 1414, "total_intensity_km_per_mol": 5301, "highest_polar_longitudinal_frequency_cm-1": 725, "lines": [{"frequency_cm-1": -101, "symmetry": "B3u (∥ a)", "relative_intensity": 19, "raman_active": false, "kinetic_energy": "O 73%, Y 24%"}, {"frequency_cm-1": 124, "symmetry": "B2g", "relative_intensity": null, "raman_active": true, "kinetic_energy": "Y 82%, O 18%"}, {"frequency_cm-1": 185, "symmetry": "B3g", "relative_intensity": null, "raman_active": true, "kinetic_energy": "Y 100%"}, {"frequency_cm-1": 195, "symmetry": "B1g", "relative_intensity": null, "raman_active": true, "kinetic_energy": "O 100%", "motion": "stretches Y–O"}, {"frequency_cm-1": 205, "symmetry": "B2u (∥ b)", "relative_intensity": 19, "raman_active": false, "kinetic_energy": "Sc 81%, Y 16%", "motion": "stretches Sc–O"}, {"frequency_cm-1": 218, "symmetry": "Ag", "relative_intensity": null, "raman_active": true, "kinetic_energy": "Y 98%"}, {"frequency_cm-1": 251, "symmetry": "B2u (∥ b)", "relative_intensity": 81, "raman_active": false, "kinetic_energy": "O 65%, Y 33%", "motion": "stretches Y–O and Sc–O"}, {"frequency_cm-1": 255, "symmetry": "B3u (∥ a)", "relative_intensity": 6, "raman_active": false, "kinetic_energy": "O 49%, Y 27%, Sc 24%", "motion": "stretches Y–O"}, {"frequency_cm-1": 259, "symmetry": "B1u (∥ c)", "relative_intensity": 7, "raman_active": false, "kinetic_energy": "Y 46%, Sc 42%"}, {"frequency_cm-1": 294, "symmetry": "B2g", "relative_intensity": null, "raman_active": true, "kinetic_energy": "O 83%, Y 17%"}, {"frequency_cm-1": 299, "symmetry": "B1u (∥ c)", "relative_intensity": 7, "raman_active": false, "kinetic_energy": "Sc 92%", "motion": "stretches Sc–O"}, {"frequency_cm-1": 306, "symmetry": "Au", "relative_intensity": null, "raman_active": false, "kinetic_energy": "O 97%", "motion": "stretches Y–O"}, {"frequency_cm-1": 317, "symmetry": "B3u (∥ a)", "relative_intensity": 54, "raman_active": false, "kinetic_energy": "O 61%, Sc 39%", "motion": "stretches Y–O"}, {"frequency_cm-1": 365, "symmetry": "B1u (∥ c)", "relative_intensity": 100, "raman_active": false, "kinetic_energy": "O 62%, Sc 36%", "motion": "stretches Y–O and Sc–O"}, {"frequency_cm-1": 381, "symmetry": "Au", "relative_intensity": null, "raman_active": false, "kinetic_energy": "Sc 97%", "motion": "stretches Sc–O"}, {"frequency_cm-1": 413, "symmetry": "B3g", "relative_intensity": null, "raman_active": true, "kinetic_energy": "O 100%", "motion": "stretches Sc–O"}, {"frequency_cm-1": 414, "symmetry": "B2u (∥ b)", "relative_intensity": 16, "raman_active": false, "kinetic_energy": "Sc 92%", "motion": "stretches Sc–O"}, {"frequency_cm-1": 429, "symmetry": "B2u (∥ b)", "relative_intensity": 0, "raman_active": false, "kinetic_energy": "O 99%", "motion": "stretches Sc–O"}, {"frequency_cm-1": 432, "symmetry": "B2g", "relative_intensity": null, "raman_active": true, "kinetic_energy": "O 99%"}, {"frequency_cm-1": 437, "symmetry": "Ag", "relative_intensity": null, "raman_active": true, "kinetic_energy": "O 98%", "motion": "stretches Y–O"}, {"frequency_cm-1": 440, "symmetry": "B3g", "relative_intensity": null, "raman_active": true, "kinetic_energy": "O 100%", "motion": "stretches Y–O"}, {"frequency_cm-1": 465, "symmetry": "B1u (∥ c)", "relative_intensity": 5, "raman_active": false, "kinetic_energy": "O 99%", "motion": "stretches Y–O"}, {"frequency_cm-1": 484, "symmetry": "Ag", "relative_intensity": null, "raman_active": true, "kinetic_energy": "O 100%", "motion": "stretches Y–O"}, {"frequency_cm-1": 525, "symmetry": "B3u (∥ a)", "relative_intensity": 44, "raman_active": false, "kinetic_energy": "O 90%", "motion": "stretches Sc–O"}, {"frequency_cm-1": 540, "symmetry": "B1g", "relative_intensity": null, "raman_active": true, "kinetic_energy": "O 100%", "motion": "stretches Sc–O"}, {"frequency_cm-1": 583, "symmetry": "B1u (∥ c)", "relative_intensity": 16, "raman_active": false, "kinetic_energy": "O 95%", "motion": "stretches Sc–O"}, {"frequency_cm-1": 704, "symmetry": "B3g", "relative_intensity": null, "raman_active": true, "kinetic_energy": "O 100%", "motion": "stretches Sc–O"}]}}, "ground_state": {"method": "r²SCAN", "program": "dft", "energy_above_hull_meV_per_atom": 83, "magnetic_order": "none"}, "notes_on_the_results": {"notes": ["The second strongest line, at 251 cm⁻¹, is 81% as strong as the strongest, so a small error could make them change places. No line or strength counts as a value, since the structure is unstable.", "The Born charges, as means over directions and each element's atoms, are 3.80 for Y, 3.96 for Sc and −2.59 for O. A line's dipole needn't follow from the mean Born charges, since their principal values run from −3.25 to −1.85 for O.", "An imaginary frequency means that in r²SCAN the crystal would distort along that vibration. Moving the atoms along the vibration at 101i cm⁻¹ would lower the space group to Ima2.", "The remaining notes are on the crystal's structure and ground state.", "Another structure of this formula, one from the Materials Project in space group Pnma, lies 67 meV per atom below the crystal."]}, "run_times": {"this_property": ["r²SCAN DFPT Γ-point phonons, permittivity and Born charges with their ground state (10 atoms, 72 k-points, further k-points of its own for the field's response): 14 s on 16 vCPUs (AMD EPYC)."]}}